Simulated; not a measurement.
{"formula": "Cu3Mg(OH)6Cl2", "space_group": "P-3m1", "property": "relaxed structure and ground state", "method": {"name": "SCAN", "program": "VASP 6.6.1", "in_general": "The crystal is relaxed with density functional theory in VASP, a plane-wave PAW code, using SCAN, a meta-GGA functional, with spin. DFT starts from a learned potential's guess (PET-MAD or PET-OMat) where that lies near the starting structure, and from the starting structure too where the guess goes far. A few collinear magnetic orders are tried wherever a moment survives, and the relaxation keeps the starting symmetry unless such an order lowers it. All this is at 0 K, for perfectly ordered crystals, without zero-point energy, spin–orbit coupling, a Hubbard U or long-range dispersion forces. VASP gives the energies, forces and stresses, and our own optimiser moves the atoms and the cell, with the stress corrected for the finite cutoff."}, "caution": "Some of these results are doubtful; see the notes after them.", "structure": {"cell": {"a": 6.206, "c": 5.76}, "sites": [["Cu", "3e", 0.5, 0, 0], ["Mg", "1a", 0, 0, 0], ["O", "6i", 0.1758, 0.8242, 0.1557], ["H", "6i", 0.2002, 0.7998, 0.3184], ["Cl", "2d", "1/3", "2/3", 0.6256]], "relaxed_in": "SCAN", "starting_structure": "a measured one from the Crystallography Open Database", "before_relaxation": {"space_group": "P-3m1", "cell": {"a": 6.273, "c": 5.747}, "sites": [["Cu", "3e", 0.5, 0, 0], ["Mg", "1a", 0, 0, 0], ["O", "6i", 0.1759, 0.8241, 0.1558], ["H", "6i", 0.203, 0.797, 0.283], ["Cl", "2d", "1/3", "2/3", 0.6364]]}}, "values": {"volume_Å3_per_atom": 10.67, "density_g_per_cm3": 3.35, "formation_energy_eV_per_atom": -1.235, "band_gap_eV": 1.67, "least_direct_gap_eV": 1.89, "magnetic_order": "ferromagnetic", "net_spin_moment_μB_per_formula_unit": 3.0, "largest_atomic_spin_moment_μB": 0.72}, "measured": ["Measured at 293 K: a = 6.273 Å and c = 5.747 Å (Malcherek and Schlüter, Acta Crystallographica B, 2007; COD 2102738). The relaxed volume is 1.9% smaller. In the measured cell, the relaxed fractional coordinates put every atom but H within 0.07 Å of its measured place, and every H within 0.21 Å. A measured place of H is often rough, above all where it was found with X-rays, which hardly see H and put it too near the atom that it is bonded to."], "notes_on_the_results": {"notes": ["Relaxed Cu₃Mg(OH)₆Cl₂: space group P-3m1, 18 atoms in the primitive cell, 10.67 Å³ per atom, 3.35 g/cm³", "Neighbours: Cu has 4 O at 1.96 Å and 2 Cl at 2.80 Å [CuO₄Cl₂ octahedron, uneven bonds, angles 83 to 97°]. Mg has 6 O at 2.09 Å [MgO₆ octahedron, angles 77 to 103°]. O has 1 H at 0.97 Å, 2 Cu at 1.96 Å and 1 Mg at 2.09 Å. H has 1 O at 0.97 Å, and faces 1 Cl at 2.28 Å (O–H···Cl 157°). Cl has 3 H at 2.28 Å on other atoms and 3 Cu at 2.80 Å. The shortest Cu–Cu distance is 3.10 Å and Cu–Mg 3.10 Å.", "The strongest bonds, judged by their lengths, form layers, and the shortest contact between those is H–Cl at 2.28 Å. Between atoms other than H it is O–Cl at 3.19 Å.", "DFT ends in this structure both from the starting structure and from a learned potential's guess.", "Formation energy: −1.235 eV per atom, from fcc Cu (space group Fm-3m), hcp Mg (space group P6_3/mmc), O₂ molecules, H₂ molecules and Cl₂ molecules.", "Magnetism: undecided, since the lowest states are too close to rank with confidence. One has opposed spins and no net moment, and the results here are for another, which is ferromagnetic, with a net moment of 3.00 μB per formula unit (μ₀M = 0.182 T). The moments within atomic spheres, whose radii are about 0.4 of each atom's shortest bond and so grow with it, are Cu 0.72, O 0.07 μB.", "This is the lowest state found from eight collinear starts. On the structure relaxed from parallel spins, rougher runs with fewer k-points give the states these energies in meV per Cu, by the share of Cu–Cu pairs that are opposed: parallel, 0; 1/3 at 3.10 Å, 2/3 at 5.38 Å and none at 5.76 Å, +3.4; 2/3 at 3.10 Å, 1/3 at 5.38 Å and none at 5.76 Å, +5.5; 2/3 at 3.10 Å, 2/3 at 5.38 Å and none at 5.76 Å, +6.3. In the rougher runs, an opposed order at +7.6 meV per Cu has a gap in SCAN that is 0.31 eV wider than parallel spins'. The list leaves out further states, from +7.6 up.", "Band gap (SCAN): 1.67 eV, from the top of the valence bands at Γ in the majority spin to the bottom of the conduction bands at M in the other. The least direct gap within one spin is 1.89 eV, at M."]}, "run_times": {"this_calculation": ["VASP, SCAN single point, 9 runs (light settings): from 2.8 min (18 atoms, 3×3×3 k-mesh) to 13 min (36 atoms, 18 k-points, spin-polarised) on 4 vCPUs (AMD EPYC), summing to 59 min.", "VASP, SCAN single point, 4 runs (36 atoms, spin-polarised, light settings): from 4.4 min (18 k-points) to 5.9 min (24 k-points) on 16 vCPUs (AMD EPYC), summing to 21 min.", "The learned potential PET-OMat, finite-difference Hessian to precondition DFT's relaxation, 4 runs (18 atoms): 8 to 12 s each on 4 vCPUs (AMD EPYC), summing to 39 s.", "VASP, SCAN relaxation, 4 runs (18 atoms, spin-polarised): from 8.7 min (5×5×5 k-mesh, 3 steps) to 22 min (18 k-points, 13 steps) on 16 vCPUs, summing to 56 min.", "VASP, SCAN single point with band energies (18 atoms, 5×5×5 k-mesh, bands at 68 k-points, spin-polarised): 14 min on 16 vCPUs (AMD EPYC).", "Together these used 28 vCPU-hours."]}}